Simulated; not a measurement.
{"step": "N(CH3)2* → CH3NCH2* + H*", "face": "C54-TiSi₂(111)", "about": "Part of a network of reactions for the thermal atomic layer deposition of TiSi2 on itself. The slab was cut from the crystal at rev-vdW-DF2's lattice (a = 4.805, b = 8.267, c = 8.541 Å), and is 6.9 Å thick, with its lowest 42% of atoms held and Si outermost. In rev-vdW-DF2 it had the lowest surface energy of 26 endings of 9 low-index faces that aren't polar, each in its smallest cell, at chemical potentials midway between those of the film's equilibria with its two neighbouring solids. In rev-vdW-DF2's tests of this slab with Cl, CO and an adatom, a finer k-mesh than the energies' moved an energy of adsorption by up to 0.01 eV (1.1%), a wider cell (where the site was the same) by 0.006 eV (0.5%), and more held layers by 0.04 eV (3.5%), where the percentages are of those energies' mean size. The film is taken to be this form of the crystal, though it may grow in another, or be amorphous.", "method": "Plane-wave PAW DFT in our DFT code. rev-vdW-DF2 made the structures and vibrations, from starts that learned potentials proposed, and r²SCAN+rVV10, optB88-vdW and RPBE are single points on those structures. optB88-vdW is close kin to rev-vdW-DF2, so their agreement shows little, and RPBE has no dispersion, so it binds large fragments too weakly. A star marks what is adsorbed. Each fragment is alone in its cell on a clean face, where a film that grows is crowded and rough. Energies are electronic, with no zero-point energy unless they say so. The slab is Ti24Si48, with its lowest 30 atoms held, in a cell of 1.36 nm² by 25 Å, with a dipole correction. Its k-mesh is 2×2 shifted for structures and 3×3 for energies, which are extrapolated from a Gaussian smearing of 0.2 eV. Each energy had a search for lower electronic states. rev-vdW-DF2's also tested for a magnet, and the other methods have spin only where it found one. Wavenumbers are with the slab held still, so by the reduced mass the stretch of a bond to one of its atoms is too low, by up to about half where that atom is much the lighter. Reactants and products are each at their lowest found, and apart, from runs that aren't among those timed here. Atoms count as bonded within 1.22 times the sum of their covalent radii plus 0.1 Å, and hollows of different stacking aren't told apart.", "search": "The learned potential PET-MAD began 18 scans and 40 guesses with the bonds half made, and refined the lowest, which it also tried at 24 other places. Another learned potential climbed from 32 copies of the lowest tops. DFT tried 4 of the lowest paths, and a lower one may exist. Moves between sites and conformers are taken to be faster than the step. One calculator jumped between all these structures, which is the likely cause of any warning on its trajectory's energy.", "known_errors": ["Against 15 barriers of small molecules on Ru, Rh, Ir and NiAl, derived from measurements (three are those of functionals that match molecular beams, one of them RPBE), the mean absolute error was 0.41 eV (46% of the mean size) in rev-vdW-DF2, 0.50 (55%) in r²SCAN+rVV10, 0.35 (39%) in optB88-vdW and 0.16 (18%) in RPBE. On average rev-vdW-DF2 put the 7 from the gas 0.56 eV (77%) too low, the 5 splittings on the surface 0.29 eV (31%) too low and the 3 recombinations 0.28 eV (22%) too high. In rev-vdW-DF2, 29 differences between them of over 0.2 eV (0.87 on average) were 58% off, and 86% had the right sign. So rev-vdW-DF2 missed our pass mark (0.2 eV and 25%, with differences under 50% off and 85% right in sign). RPBE met it. Trends between faces are barely tested. No measured case had a halogen, a precursor or a large ligand, or was on Mo or a silicide.", "A random 162 steps were searched again on PET-MAD alone, about three times as hard and from another seed. In rev-vdW-DF2 its top was over 0.1 eV lower (about 14% of a typical barrier) in 24, and that much higher in 11. Only 10 of the lower ones were converged saddles that lead to the products, and those were at most 0.5 eV lower.", "As a test of the program alone, VASP made r²SCAN+rVV10 single points on the same structures for 1099 steps of smaller fragments without spin. Its barriers differed from our DFT code's by a mean 0.004 eV (0.6% of their mean size), and by at most 0.03."], "outcome": "The top is a saddle that was converged on DFT's forces, with a negative curvature along its mode. DFT relaxations from its two sides gave the structures before and after it. Those could stop at 0.05 eV/Å, so either may be a shelf and no true minimum.", "top_above_the_reactants_eV": {"rev-vdW-DF2": 1.2, "r²SCAN+rVV10": 1.29, "optB88-vdW": 1.29, "RPBE": 1.38, "range": "0.18 eV, 14% of their mean size (0.09 eV without RPBE)"}, "reaction_energy_eV": {"rev-vdW-DF2": 0.12, "r²SCAN+rVV10": 0.12, "optB88-vdW": 0.15, "RPBE": 0.31, "range": "0.19 eV, 109% of their mean size (0.03 eV without RPBE)", "signs": "agree"}, "rates": {"about": "By transition-state theory, at kT/h over the highest in free energy of the top and the two sides, with no tunnelling, diffusion or count of equivalent paths. Where two fragments meet, a constant is per site, and is to be multiplied by both coverages. The adsorbate's atoms vibrate harmonically on a rigid slab, with imaginary modes and those under 50 cm⁻¹ raised to that, which understates the entropy of what is loosely bound.", "°C": [200, 300, 400], "forward": {"rev-vdW-DF2_zero_point_change_to_the_top_eV": -0.17, "rev-vdW-DF2_prefactor_over_the_top_at_300_°C_per_s": "3.8e+12", "log10_rate_constant_per_s": {"rev-vdW-DF2": [1.6, 3.5, 4.9], "r²SCAN+rVV10": [0.6, 2.8, 4.3], "optB88-vdW": [0.6, 2.7, 4.2], "RPBE": [-0.4, 1.9, 3.6], "range": [2.0, 1.6, 1.3], "range_without_RPBE": [1.0, 0.8, 0.7]}}, "backward": {"rev-vdW-DF2_zero_point_change_to_the_top_eV": -0.04, "rev-vdW-DF2_prefactor_over_the_top_at_300_°C_per_s": "1.3e+13", "log10_rate_constant_per_s": {"rev-vdW-DF2": [2.0, 4.0, 5.4], "r²SCAN+rVV10": [1.0, 3.2, 4.7], "optB88-vdW": [1.3, 3.4, 4.9], "RPBE": [2.1, 4.0, 5.4], "range": [1.1, 0.8, 0.7], "range_without_RPBE": [1.0, 0.8, 0.7]}}}, "in_rev-vdW-DF2": {"apart": {"N(CH3)2*": "N to 1 Si and 1 Ti", "CH3NCH2*": "C to 1 Si and 1 Ti; N to 1 Si and 1 Ti", "H*": "H to 1 Si and 1 Ti"}, "along_the_path": {"before": {"eV_against_the_top_on_the_structures_mesh": -1.2, "parting_C6–H7_Å": 1.1, "bonded": "N to 1 Si and 1 Ti"}, "top": {"eV_against_the_top_on_the_structures_mesh": 0.0, "parting_C6–H7_Å": 1.76, "bonded": "N to 1 Si and 1 Ti; C to 1 Ti; H to 1 Si and 1 Ti"}, "after": {"eV_against_the_top_on_the_structures_mesh": -0.73, "parting_C6–H7_Å": 2.59, "bonded": "N to 1 Si and 1 Ti; C to 1 Si; H to 1 Si and 2 Ti"}}, "at_the_top": {"bonds_to_the_slab_Å": {"N5–Si(s)": [1.81], "N5–Ti(s)": [2.29], "C6–Ti(s)": [2.37], "H7–Si(s)": [1.78], "H7–Ti(s)": [1.83]}, "own_bonds_Å": {"C1–H2": 1.1, "C1–H3": 1.1, "C1–H4": 1.1, "C1–N5": 1.47, "N5–C6": 1.4, "C6–H8": 1.09, "C6–H9": 1.09}, "bader_charge_e": -1.12, "bader_charges_e": {"C1": 0.3, "H2": 0.02, "H3": 0.02, "H4": 0.03, "N5": -1.46, "C6": 0.21, "H7": -0.35, "H8": 0.04, "H9": 0.04}, "work_function_eV": {"clean": 4.68, "with_it": 4.15}, "d_band_centre_of_the_bonded_atoms_when_clean_eV": 1.13, "largest_move_of_a_slab_atom_Å": 0.4, "wavenumbers_cm-1": "821i 111 153 203 238 275 282 427 514 680 809 912 1010 1056 1092 1200 1214 1386 1418 1422 1432 1438 2920 2982 2991 3018 3071", "structure_Å": "C1 0.00 0.00 1.97; H2 -0.08 -0.45 2.97; H3 0.39 1.02 2.05; H4 -0.99 0.05 1.50; N5 0.90 -0.82 1.13; C6 2.27 -0.75 1.44; H7 3.43 -0.38 0.17; H8 2.54 0.05 2.14; H9 2.77 -1.70 1.64; Ti(s) 1.90 -0.16 -0.82; Si(s) 0.33 -2.14 0.04; Si(s) 3.89 -1.72 -0.90"}}, "run_times": ["a search for a fragment's poses with the learned potential PET-MAD (81 atoms): 474 s on 16 vCPUs (AMD EPYC).", "a search for a step's saddles with the learned potential PET-MAD (81 atoms): 1,445 s on 16 vCPUs (AMD EPYC).", "rev-vdW-DF2 search for a saddle and its ends in our DFT code, with the learned potential PET-MAD choosing the steps, 2 runs (81 atoms): 360 to 886 s each on 16 vCPUs (AMD EPYC).", "rev-vdW-DF2 relaxation of a slab in our DFT code (72 atoms): 25 s on 16 vCPUs (AMD EPYC).", "rev-vdW-DF2 single point on a slab in our DFT code, with a search for lower electronic states, 3 runs (72 to 81 atoms): 14 to 305 s each on 16 vCPUs (AMD EPYC).", "r²SCAN+rVV10 single point on a slab in our DFT code, with a search for lower electronic states, 2 runs (72 to 81 atoms): 85 to 164 s each on 16 vCPUs (AMD EPYC).", "optB88-vdW single point on a slab in our DFT code, with a search for lower electronic states, 2 runs (72 to 81 atoms): 27 to 61 s each on 16 vCPUs (AMD EPYC).", "RPBE single point on a slab in our DFT code, with a search for lower electronic states, 2 runs (72 to 81 atoms): 19 to 52 s each on 16 vCPUs (AMD EPYC).", "searches for saddles and their ends with a learned potential, and not DFT (81 atoms): 22 s on one shared H100.", "rev-vdW-DF2 force constants of an adsorbate by finite differences in our DFT code, 2 runs (81 atoms): 338 to 485 s each on 16 vCPUs (AMD EPYC)."]}